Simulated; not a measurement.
{"formula": "Ba4NpPu3O12", "space_group": "R-3", "property": "Bader charges", "method": {"name": "r²SCAN+U (U = 1 eV on Np and 1 eV on Pu), with Bader's analysis of the density", "program": "our DFT code", "known_error": "In our tests on over 100 crystals, our DFT code's and VASP's mean charges of an element differed by 0.01 e in the median, and by about 0.3 e at most, in perchlorates, where our DFT code's match a calculation with all the electrons."}, "notes": ["A Bader charge is not an oxidation state: in a salt it's usually smaller, and in an alloy it also counts how the atoms share the space.", "Our own script averages the atoms' charges, and gives any maximum of the density on a bond between two like atoms of a non-metal or metalloid to those atoms.", "The values leave out spin–orbit coupling.", "The remaining notes are on the crystal's structure and ground state.", "The ground state's moments on neptunium and plutonium are the spins alone, without the orbital moments that spin–orbit coupling brings. The real moments on neptunium and plutonium, and their order, may be quite different, or they may vanish.", "An order of f orbitals can distort a crystal far more here than it really does.", "With spin–orbit coupling a gap in r²SCAN+U is usually too narrow, so it needn't be nearer the real one than the gap without.", "r²SCAN+U can choose the wrong magnetic order, or give one to a crystal that really has none."], "values": {"mean_charges_e": {"Ba": 1.58, "Np": 2.46, "Pu": 2.4, "O": -1.33}, "mean_basin_volumes_Å3": {"Ba": 24.4, "Np": 16.1, "Pu": 15.8, "O": 15.1}}, "structure": {"cell": {"a": 12.466, "c": 7.619}, "sites": [["Ba", "3a", 0, 0, 0], ["Ba", "9e", 0.5, 0, 0], ["Np", "3b", 0, 0, 0.5], ["Pu", "9d", 0.5, 0, 0.5], ["O", "18f", 0.0185, 0.2588, 0.037], ["O", "18f", 0.0522, 0.1649, 0.6708]], "relaxed_in": "r²SCAN+U (U = 1 eV on Np and 1 eV on Pu)", "starting_structure": "a calculated one from the Alexandria database"}, "ground_state": {"method": "r²SCAN+U", "program": "our DFT code", "energy_above_hull_meV_per_atom": 17, "magnetic_order": "ferrimagnetic"}, "notes_on_the_results": {"notes": ["The remaining notes are on the crystal's structure and ground state.", "The crystal's relaxation began in space group Im-3m with 20 atoms in the primitive cell, and didn't keep that symmetry."]}, "run_times": {"this_property": ["Our DFT code, r²SCAN+U single point with Bader charges (20 atoms, 5×5×5 k-mesh, spin-polarised): 67 s on 16 vCPUs (Intel Xeon)."]}}